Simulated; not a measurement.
{"formula": "Sr4Sb6O19", "space_group": "I23", "property": "orbital make-up of the electronic states", "method": {"name": "r²SCAN, with Löwdin's projections of the states", "program": "our DFT code", "known_error": "In our tests on 61 crystals, our DFT code and VASP agreed within 0.05 eV on a centre and 1 point on a share nine times in ten, but another choice of orbitals often changes a share by 10 to 60% of itself, and typically moves a centre by 0.1 eV, or by 0.3 for an early metal's d and 0.7 for a metal's p."}, "notes": ["Our DFT code projects the states on free atoms' orbitals, made orthogonal by Löwdin's method, and our own script averages over energy, so counts and shares are approximate.", "A shell's centre is the mean energy of the middle 80% of its filled states, over all its element's atoms, and its marks are the means around their 10% and 90% points. Its count includes its share of the bonds, so a formally empty shell has one too.", "What a shell has below the lowest energy that is counted, as in the 2s bands of N, O and F, is left out, so its count can be short.", "Energies are from the valence-band top, and states are counted down to −12 eV, or −17 for Sb 5s. A shell may have gaps between its marks, so its centre is a mean and needn't be a level. Weight in a distant band can pull a mark far out, and the centre too.", "The shares of the highest filled and the lowest empty state are means over any states that are degenerate with them. Those within 0.3 eV can differ, since a flatter band nearby can outweigh that state.", "The rest of the states lies in shells that aren't named, such as most elements' outer s, or in no orbital, as between the atoms. At the lowest empty state it is so large that the named shells are a poor description. Most metals' empty p shells aren't projected on, so their neighbours' counts and shares take in part of that weight.", "The empty d shell of Sr is projected on for the shares, and not for the counts.", "The d shell of Sr is wide enough to take in part of the neighbours' states, so its weight in the filled states can be too high.", "These states are calculated without spin–orbit coupling, which would split Sb 5p.", "The remaining notes are on the crystal's structure and ground state.", "The gap in r²SCAN is typically 20 to 30% too narrow, by our tests."], "values": {"filled_shells": {"Sb 5s": {"electrons_per_atom": 0.7, "centre_eV": -8.58, "lower_mark_eV": -9.6, "upper_mark_eV": -6.2}, "Sb 5p": {"electrons_per_atom": 1.1, "centre_eV": -5.11, "lower_mark_eV": -6.9, "upper_mark_eV": -3.3}, "O 2p": {"electrons_per_atom": 5.1, "centre_eV": -2.7, "lower_mark_eV": -6.2, "upper_mark_eV": -0.9}}, "shares_within_0.3_eV_of_the_valence_band_top_percent": {"O 2p": 84, "Sr 4d": 12, "the rest": 4}, "shares_within_0.3_eV_of_the_conduction_band_bottom_percent": {"Sb 5s": 33, "O 2p": 26, "Sb 5p": 1, "Sr 4d": 1, "the rest": 39}, "shares_of_the_highest_filled_state_percent": {"O 2p": 85, "Sr 4d": 12, "the rest": 3}, "shares_of_the_lowest_empty_state_percent": {"Sb 5s": 32, "O 2p": 24, "Sb 5p": 1, "Sr 4d": 1, "the rest": 43}}, "structure": {"cell": {"a": 9.382}, "sites": [["Sr", "8c", 0.147, 0.147, 0.147], ["Sb", "12e", 0.162, 0.5, 0], ["O", "2a", 0, 0, 0], ["O", "12d", 0.3599, 0, 0], ["O", "24f", 0.0108, 0.2885, 0.6657]], "relaxed_in": "r²SCAN", "starting_structure": "a calculated one from the Alexandria database"}, "ground_state": {"method": "r²SCAN", "program": "our DFT code", "energy_above_hull_meV_per_atom": 32, "magnetic_order": "none"}, "run_times": {"this_property": ["Our DFT code, r²SCAN single point with density of states, 2 runs (29 atoms, 4×4×4 k-mesh, 9×9×9 k-mesh for the density of states): 48 to 49 s each on 16 vCPUs (AMD EPYC).", "Of these, the runs added for the analysis of the shells (methods run: r²SCAN) used 13 vCPU-minutes.", "Of these, the runs added for the analysis of the band edges (methods run: r²SCAN) used 13 vCPU-minutes.", "A calculation may also rest on runs that weren't added for it."]}}